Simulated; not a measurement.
{"formula": "CaFeSiO4·H2O", "space_group": "Cc", "property": "electric field gradients and quadrupole couplings", "method": {"name": "r²SCAN+U (U = 2.5 eV on Fe)", "program": "dft", "known_error": "In our tests on 74 crystals, none a known magnet or with a U, 83 quadrupole couplings lay typically 10% from the measured ones, but small ones can be far off, and in four salts with nearly degenerate d orbitals Fe's Mössbauer splittings were mostly 1.6 to 3 times too large."}, "notes": ["The gradients are for atoms at rest. Vzz is the tensor's principal value of largest size. A coupling is the size of eQVzz/h, for the isotope's tabulated quadrupole moment Q (Stone, IAEA, INDC(NDS)-0833, 2021). A site's number counts its element's sites in the structure's order.", "The gradients are those of the magnetic state, whose order, uneven filling of the orbitals or slight distortion can give a site a gradient or an asymmetry that the structure's symmetry forbids. Where it makes a site's atoms differ, the largest is given. An NQR line leaves out the hyperfine field of that order, which would split it.", "Our tests had no ²H. Where water or a CH₃, NH₃ or NH₄ group turns, a measured coupling is an average, and can be far smaller.", "The remaining notes are on the crystal's structure and ground state.", "In our tests on oxides, the gap in r²SCAN with a U missed measured ones by 0.5 eV on average, and was about as often too wide as too narrow.", "r²SCAN+U can choose the wrong magnetic order, or give one to a crystal that really has none."], "caution": "Some of these results are doubtful; see the notes after them.", "structure": {"cell": {"a": 5.096, "b": 16.234, "c": 5.416, "beta": 103.36}, "sites": [["Ca", "4a", 0, 0.0716, 0], ["Fe", "4a", 0.1519, 0.2495, 0.353], ["H", "4a", 0.2987, 0.081, 0.5786], ["H", "4a", 0.4731, 0.0125, 0.7531], ["Si", "4a", 0.1671, 0.3659, 0.8769], ["O", "4a", 0.2556, 0.4574, 0.8085], ["O", "4a", 0.2941, 0.3019, 0.6952], ["O", "4a", 0.2936, 0.0413, 0.7154], ["O", "4a", 0.2919, 0.3414, 0.172], ["O", "4a", 0.3386, 0.1416, 0.3114]], "relaxed_in": "r²SCAN+U (U = 2.5 eV on Fe)", "starting_structure": "a calculated one from the Open Quantum Materials Database"}, "values": {"sites": {"Ca": {"Vzz_1e21_V_per_m2": 1.35, "asymmetry": 0.89, "isotope": "43Ca", "quadrupole_coupling_size_MHz": 1.33, "highest_NQR_line_MHz": 0.262}, "Fe": {"Vzz_1e21_V_per_m2": 15.0, "asymmetry": 0.38}, "H1": {"Vzz_1e21_V_per_m2": 3.17, "asymmetry": 0.13, "isotope": "2H", "quadrupole_coupling_size_MHz": 0.219, "highest_NQR_line_MHz": 0.171}, "H2": {"Vzz_1e21_V_per_m2": 2.5, "asymmetry": 0.14, "isotope": "2H", "quadrupole_coupling_size_MHz": 0.172, "highest_NQR_line_MHz": 0.135}, "Si": {"Vzz_1e21_V_per_m2": 1.57, "asymmetry": 0.81}, "O1": {"Vzz_1e21_V_per_m2": 4.15, "asymmetry": 0.59, "Vzz_axis": "towards a neighbouring Si", "isotope": "17O", "quadrupole_coupling_size_MHz": 2.57, "highest_NQR_line_MHz": 0.728}, "O2": {"Vzz_1e21_V_per_m2": -4.53, "asymmetry": 0.99, "isotope": "17O", "quadrupole_coupling_size_MHz": 2.81, "highest_NQR_line_MHz": 0.744}, "O3": {"Vzz_1e21_V_per_m2": -11.8, "asymmetry": 0.86, "Vzz_axis": "at 89° to the line to its nearest atom, an H", "isotope": "17O", "quadrupole_coupling_size_MHz": 7.28, "highest_NQR_line_MHz": 1.97}, "O4": {"Vzz_1e21_V_per_m2": 4.74, "asymmetry": 0.55, "Vzz_axis": "at 17° to its shortest bond (to Si)", "isotope": "17O", "quadrupole_coupling_size_MHz": 2.94, "highest_NQR_line_MHz": 0.837}, "O5": {"Vzz_1e21_V_per_m2": 4.13, "asymmetry": 0.45, "Vzz_axis": "at 13° to its shortest bond (to Si)", "isotope": "17O", "quadrupole_coupling_size_MHz": 2.56, "highest_NQR_line_MHz": 0.74}}}, "ground_state": {"method": "r²SCAN+U", "program": "dft", "energy_above_hull_meV_per_atom": 3, "magnetic_order": "antiferromagnetic"}, "notes_on_the_results": {"notes": ["By Löwdin's projections, O2's p orbital along the axis of Vzz holds 1.81 electrons, and the two across it 1.72 each on average; O3's p orbital along the axis of Vzz holds 1.90 electrons, and the two across it 1.58 each on average; O4's p orbital along the axis of Vzz holds 1.66 electrons, and the two across it 1.78 each on average. These counts move charge from anions to cations, so they compare only between sites with like neighbours, and to about 0.03 electron. In our tests such counts followed large changes of a gradient, but not always those of about 10%.", "Where the asymmetry is near 1, Vzz's sign and axis say little.", "The remaining notes are on the crystal's structure and ground state.", "The lowest calculated mixture of competing phases rests on the fitted energy of Fe, with which that metal's compounds are usually off by 0.1 eV for each of its atoms, and seldom by over 0.3. Alloys and other metal-rich compounds of Fe are left out in r²SCAN+U, and one of them might lower the mixture.", "The electrons with a U may settle in several states, and this is the lowest that a search found in this cell."]}, "run_times": {"this_property": ["r²SCAN+U single point with electric field gradients (20 atoms, 216 k-points, spin-polarised): 99 s on 16 vCPUs (Intel Xeon).", "r²SCAN+U single point (20 atoms, 216 k-points, spin-polarised): 3.1 min on 16 vCPUs (Intel Xeon).", "Together these used 76 vCPU-minutes."]}}